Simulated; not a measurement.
{"film": "amorphous In–Zn oxide (In:Zn = 1:2)", "defect": "one added H", "method": "Plane-wave PAW DFT in VASP 6.6.1, with the potentials In_d, Ga_d_GW, Zn, O and H, at 450 eV, in a periodic amorphous cell of about 72 metal atoms, made self-consistent at the one k-point (¼, ¼, ¼). Each run begins with a rough one in PBEsol, which in a charged cell gives a BRMIX warning, as it starts from neutral atoms. Every run is a single point at a structure that r²SCAN relaxed in our DFT code, in a cell that a learned potential had quenched. A defect's structure is a minimum from a search about one site. It needn't be the lowest there, nor its charge the stable one. The cell has one defect for about 100 O, and a uniform background cancels any charge. Its O are matched to the perfect film's by the least movement, which also names any vacant site, and a distance from the defect is from the nearest of that site and its H. r²SCAN and LAK are meta-GGAs, and HSE06 is a screened hybrid. A shift is a core electron's binding energy, as XPS sees it, less its element's mean in the perfect cell. An initial-state shift has no hole, and is that of the depth of r²SCAN's 1s level, for the metals too. A shift with the hole comes from the cost in total energy of taking an electron from one atom's O 1s, In 3d, Ga 2p or Zn 2p shell and out of the cell, while the valence electrons relax, without spin, and the atoms and the other core electrons are held. That cost less the 1s level's depth is set against its mean over eight O, or two atoms of that metal, drawn at random from the perfect cell, and the difference is added to the initial-state shift. A defect's cell is aligned with the perfect one on the levels of the half of the atoms that lie furthest from the defect. The atoms described are any hydroxyl's O, the nearest metal to any H on metal and, where electrons are trapped, the nearby metal or pair of metals whose spheres gain most s electrons in r²SCAN. Beside an H, those must also match the metals that hold the electrons in our DFT code. If that leaves no O or no metal, the most changed one is added, which is that within 4 Å whose 1s level the defect moves most, up or down. In, Ga and Zn count as bonded to O within 2.65, 2.35 and 2.5 Å, and to H within 2.45, 2.2 and 2.25, and H to O within 1.3.", "film's_making": "The film is modelled by 7 cubic, periodic and stoichiometric cells of 156 atoms, with no surface and no hydrogen of their own. A learned potential cooled each from a melt, at 10 K/ps from 1,900 to 700 K, at no pressure. 1 more of this film's cells was dropped for beginning to crystallise. r²SCAN relaxed the cells to zero pressure, though a cube keeps a shear stress of about 1 GPa, and aged them: it put a vacancy (neutral, and +2) or a proton at each O, or a hydride beside each metal atom, relaxed, undid that and relaxed again, and kept any form that was over 0.04 eV lower with no O–O or metal–metal bond. A wider search can still find lower ones. A sputtered or ALD film isn't made so, and its structure may differ.", "known_errors": "An initial-state shift can have the wrong sign beside a defect: in our first 450 or so defects, r²SCAN's hole added 0.4 to 1.0 eV at a hydroxyl, and took 0.3 to 1.0 eV from a metal with trapped electrons, 0.2 ± 0.1 from a hydride's metal and 0.1 ± 0.2 from an O beside a vacancy. Beside a charged defect that was alone, with no free carriers, the shifts would be roughly 0.2 eV higher for each positive charge and lower for each negative one, which can be 100% of them, and that isn't added. The few drawn atoms leave the zero of the shifts with a hole unsure by about 0.04 eV, or 8% of a shift of 0.5 eV. In five defects' cells, a cutoff of 600 eV or four k-points moved r²SCAN's shifts by at most 0.01 eV, or 2% of their mean size. Between gases, such shifts were within about 5% of those of PySCF with all electrons, though each metal had only two or three gases. No larger cell was tried, and no second code has repeated a film.", "lab_check": "Against hydroxyls' measured O 1s shifts in eight crystalline hydroxides and oxyhydroxides, r²SCAN's were 14% (0.16 eV) off on average, mostly too small, which passes our bar of 25%. LAK's and HSE06's were 12% off. In amorphous InGaZnO₄, ZnGa₂O₄ and ZnAl₂O₄, seven separations of O 1s from a metal's line, less the same in that metal's own oxide, were 92% (0.23 eV) off in r²SCAN, which misses that bar, though the sources themselves scatter by 0.1 to 0.3 eV. The shifts of metal–metal bonds in GaSe and InSe had the right sign and were 33% too small, but are too few for a test. No shift at a vacancy or a hydride was checked.", "series": "XPS shifts: added H atoms in amorphous In–Zn oxide (In:Zn = 1:2)", "cell": {"name": "cell 4, site 141", "atoms_with_no_defect": "In24 Zn48 O84", "side_Å": 12.48, "film's_density_g/cm³": 6.17}, "charge": "−1", "hydrogen_is": "a hydroxyl", "atoms_within_4_Å_of_the_defect_or_described_below,_by_their_numbers_in_this_cell,_xyz_in_Å": "H 156: 0.00 0.00 0.00; O 103: -0.28 -0.68 0.63; Zn 54: -0.29 -2.23 -0.63; In 0: 1.07 2.01 0.87; Zn 33: -2.00 -0.02 1.52; Zn 44: 1.36 -0.86 1.98; O 152: -0.93 2.48 0.41; O 144: -0.19 -1.50 -2.40; O 155: 2.67 -1.45 0.62; In 17: -2.26 1.88 -1.06; O 92: -3.13 0.33 -0.02; O 85: 2.68 0.24 -1.93; O 96: -1.16 1.64 -2.72; Zn 70: 3.42 0.27 -0.09; O 141: -2.06 -2.98 -0.42; Zn 25: -3.22 -1.51 -1.04; O 131: 1.52 0.50 3.37; O 108: -1.89 1.18 3.03; Zn 43: -1.14 -0.14 -3.62; In 19: 1.83 -1.32 -3.13; O 107: 0.76 -2.43 2.91; O 124: 1.93 3.32 -0.75; O 112: 0.71 -3.84 -0.28; O 104: -2.65 -1.59 2.43", "about_this_form": ["In r²SCAN this form's highest filled level lies over the conduction edge or within 0.3 eV of it, so in a larger cell the band may take its electrons.", "Its H is bonded as at charge +1, and metals nearby trap the two further electrons. Except in Ga-rich films with no In, such forms nearly always lie over their site's form at +1 in HSE06, even with the Fermi level at the conduction edge.", "The film doesn't go back once this defect is undone, so its changes include a lasting rearrangement."], "atoms": [{"line": "O 1s of atom 103", "is": "a hydroxyl's O", "neighbours_(and_how_many_O_each_metal_has)": "Zn at 2.00 Å (4 O), Zn at 2.03 Å (4 O), Zn at 2.13 Å (4 O); H at 0.970 Å", "from_the_defect_Å": 0.97, "in_the_perfect_film": "Zn at 1.98 Å (4 O), Zn at 1.99 Å (4 O), Zn at 2.02 Å (4 O), In at 2.15 Å (5 O)", "moved_from_there_Å": 0.46, "initial-state_shift_in_r²SCAN_eV": 1.42, "of_which_the_change_from_the_perfect_film_eV": 1.0, "shift_with_the_hole_eV": {"r²SCAN": 2.05, "LAK": 2.13, "HSE06": 2.03}}, {"line": "In 3d of atom 0", "is": "a metal with a share of the trapped electrons", "neighbours": "O at 2.11, 2.25 and 2.30 Å; nearest metal Zn at 2.88 Å", "from_the_defect_Å": 2.44, "in_the_perfect_film": "O at 2.10, 2.15, 2.16, 2.16 and 2.18 Å; nearest metal Zn at 2.95 Å", "moved_from_there_Å": 1.6, "s_electrons_gained_in_r²SCAN": 0.26, "initial-state_shift_in_r²SCAN_eV": 0.37, "of_which_the_change_from_the_perfect_film_eV": 0.21, "shift_with_the_hole_eV": {"r²SCAN": -0.47, "LAK": -0.48, "HSE06": -0.59}}], "other_atoms_within_4_Å": {"columns": "the atom (and its neighbours), its distance from the defect in Å, its initial-state shift in r²SCAN, and the change in that from the perfect film, in eV", "rows": ["Zn 54 (4 O) 2.33 -0.04 0.14", "Zn 33 (4 O) 2.51 0.13 0.29", "Zn 44 (4 O) 2.55 -0.04 0.19", "O 152 (In2Zn) 2.68 -0.14 0.34", "O 144 (InZn3) 2.84 0.10 0.00", "O 155 (Zn4) 3.10 0.15 0.00", "In 17 (4 O, was 5 O) 3.12 0.16 0.15", "O 92 (In2Zn2) 3.15 0.31 0.14", "O 85 (In2Zn2) 3.31 -0.25 -0.44", "O 96 (InZn2, was In2Zn2) 3.38 -0.07 -0.35", "Zn 70 (4 O) 3.43 0.19 0.06", "O 141 (InZn3) 3.64 0.07 0.24", "Zn 25 (5 O) 3.71 -0.16 0.01", "O 131 (InZn2) 3.73 -0.36 -0.15", "O 108 (InZn3) 3.76 0.04 0.21", "Zn 43 (6 O, was 4 O) 3.80 -0.43 -0.53", "In 19 (6 O) 3.86 -0.29 -0.31", "O 107 (InZn2) 3.86 -0.61 -0.09", "O 124 (InZn3) 3.91 0.10 -0.06", "O 112 (InZn3) 3.92 0.21 0.11", "O 104 (InZn3) 3.93 0.16 0.21"]}, "initial-state_shifts_in_r²SCAN_of_the_cell's_83_O_other_than_a_hydroxyl's": {"mean_change_from_the_perfect_film_of_the_13_within_4_Å_eV": 0.01, "greatest_eV": {"here": 0.59, "at_the_same_sites_in_the_perfect_film": 0.56}, "number_over_+0.8_eV": {"here": 0, "at_the_same_sites_in_the_perfect_film": 0}}, "rough_addition_to_the_shifts_beside_the_defect_if_it_were_alone,_with_no_background_or_free_carriers,_as_a_point_charge_in_the_film's_calculated_static_permittivity_eV": -0.19, "mean_seconds_for_one_hole_on_16_vCPUs,_with_the_last_two_starting_from_r²SCAN's_orbitals": {"the start in PBEsol": 236, "r²SCAN": 364, "LAK": 424, "HSE06": 2154}, "run_times": ["r²SCAN ground state, with core levels and field gradients, in VASP, 2 runs (156 to 157 atoms): 568 to 675 s each on 16 vCPUs (AMD EPYC).", "single points with a core hole in r²SCAN, then LAK, then HSE06, in VASP, 2 runs (157 atoms): 2,883 to 3,477 s each on 16 vCPUs (AMD EPYC, Intel Xeon).", "LAK ground state, with core levels and field gradients, in VASP (157 atoms): 880 s on 16 vCPUs (AMD EPYC).", "HSE06 ground state, with core levels and field gradients, in VASP (157 atoms): 2,931 s on 16 vCPUs (AMD EPYC)."]}